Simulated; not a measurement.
{"formula": "Li16Ta2ON8", "space_group": "R-3", "property": "infrared spectrum", "method": {"name": "r²SCAN, from the harmonic vibrations at Γ and the Born charges", "program": "dft", "known_error": "In our tests of r²SCAN on 200 measured infrared and Raman lines of 41 crystals, half of the frequencies were within 1.6% and nine in ten within 7%, soft ones worst, but no intensity was compared with a measurement."}, "notes": ["By symmetry, the optical modes are 13Ag + 13Eg, seen in Raman spectra alone; and 13Au + 13Eu, seen in infrared spectra alone.", "Only a few kinds of bond are examined in naming a mode's motion, so it may also stretch others.", "The lines are at their harmonic, transverse frequencies. Stability away from Γ wasn't calculated. Intensities are areas, averaged over directions and for a mole of the formula as it's written. A relative one has the largest as 100, and is null where symmetry forbids the line. Brackets give the direction of the field that is absorbed. Only the main shares of the kinetic energy are given.", "The values leave out spin–orbit coupling.", "The remaining notes are on the crystal's structure and ground state.", "The gap in r²SCAN is typically 20 to 30% too narrow, by our tests."], "values": {"infrared_active_lines": 26, "strongest_line_cm-1": 700, "its_intensity_km_per_mol": 4609, "total_intensity_km_per_mol": 16833, "highest_polar_longitudinal_frequency_cm-1": 837, "lines": [{"frequency_cm-1": 118, "symmetry": "Eg", "relative_intensity": null, "raman_active": true, "kinetic_energy": "Ta 82%", "motion": "shifts TaN₄ groups"}, {"frequency_cm-1": 146, "symmetry": "Ag", "relative_intensity": null, "raman_active": true, "kinetic_energy": "Ta 87%", "motion": "shifts TaN₄ groups"}, {"frequency_cm-1": 186, "symmetry": "Eu (⊥ c)", "relative_intensity": 6, "raman_active": false, "kinetic_energy": "Li 81%"}, {"frequency_cm-1": 202, "symmetry": "Au (∥ c)", "relative_intensity": 1, "raman_active": false, "kinetic_energy": "Li 93%"}, {"frequency_cm-1": 227, "symmetry": "Eu (⊥ c)", "relative_intensity": 5, "raman_active": false, "kinetic_energy": "Li 67%, N 20%"}, {"frequency_cm-1": 235, "symmetry": "Au (∥ c)", "relative_intensity": 3, "raman_active": false, "kinetic_energy": "Li 55%, Ta 24%"}, {"frequency_cm-1": 245, "symmetry": "Eg", "relative_intensity": null, "raman_active": true, "kinetic_energy": "Li 87%"}, {"frequency_cm-1": 246, "symmetry": "Ag", "relative_intensity": null, "raman_active": true, "kinetic_energy": "Li 94%"}, {"frequency_cm-1": 269, "symmetry": "Eg", "relative_intensity": null, "raman_active": true, "kinetic_energy": "Li 83%, N 16%"}, {"frequency_cm-1": 274, "symmetry": "Eu (⊥ c)", "relative_intensity": 2, "raman_active": false, "kinetic_energy": "Li 54%, N 33%"}, {"frequency_cm-1": 283, "symmetry": "Ag", "relative_intensity": null, "raman_active": true, "kinetic_energy": "Li 62%, N 38%"}, {"frequency_cm-1": 286, "symmetry": "Au (∥ c)", "relative_intensity": 0, "raman_active": false, "kinetic_energy": "N 51%, Li 49%"}, {"frequency_cm-1": 311, "symmetry": "Eg", "relative_intensity": null, "raman_active": true, "kinetic_energy": "N 67%, Li 28%"}, {"frequency_cm-1": 312, "symmetry": "Eu (⊥ c)", "relative_intensity": 2, "raman_active": false, "kinetic_energy": "N 42%, Li 40%"}, {"frequency_cm-1": 325, "symmetry": "Au (∥ c)", "relative_intensity": 2, "raman_active": false, "kinetic_energy": "Li 50%, N 37%"}, {"frequency_cm-1": 344, "symmetry": "Ag", "relative_intensity": null, "raman_active": true, "kinetic_energy": "Li 56%, N 44%"}, {"frequency_cm-1": 362, "symmetry": "Eu (⊥ c)", "relative_intensity": 28, "raman_active": false, "kinetic_energy": "Li 47%, N 35%, O 17%"}, {"frequency_cm-1": 370, "symmetry": "Eg", "relative_intensity": null, "raman_active": true, "kinetic_energy": "Li 83%, N 16%"}, {"frequency_cm-1": 381, "symmetry": "Au (∥ c)", "relative_intensity": 8, "raman_active": false, "kinetic_energy": "Li 64%, N 29%"}, {"frequency_cm-1": 387, "symmetry": "Eg", "relative_intensity": null, "raman_active": true, "kinetic_energy": "N 51%, Li 49%"}, {"frequency_cm-1": 389, "symmetry": "Eu (⊥ c)", "relative_intensity": 14, "raman_active": false, "kinetic_energy": "N 56%, Li 31%", "motion": "bends TaN₄ groups"}, {"frequency_cm-1": 394, "symmetry": "Ag", "relative_intensity": null, "raman_active": true, "kinetic_energy": "Li 73%, N 25%"}, {"frequency_cm-1": 409, "symmetry": "Au (∥ c)", "relative_intensity": 15, "raman_active": false, "kinetic_energy": "Li 40%, O 39%, N 21%"}, {"frequency_cm-1": 410, "symmetry": "Eu (⊥ c)", "relative_intensity": 13, "raman_active": false, "kinetic_energy": "Li 51%, N 31%, O 17%"}, {"frequency_cm-1": 426, "symmetry": "Eg", "relative_intensity": null, "raman_active": true, "kinetic_energy": "N 55%, Li 45%"}, {"frequency_cm-1": 426, "symmetry": "Eu (⊥ c)", "relative_intensity": 2, "raman_active": false, "kinetic_energy": "Li 76%"}, {"frequency_cm-1": 433, "symmetry": "Ag", "relative_intensity": null, "raman_active": true, "kinetic_energy": "Li 71%, N 29%"}, {"frequency_cm-1": 447, "symmetry": "Eg", "relative_intensity": null, "raman_active": true, "kinetic_energy": "Li 64%, N 35%"}, {"frequency_cm-1": 459, "symmetry": "Eu (⊥ c)", "relative_intensity": 3, "raman_active": false, "kinetic_energy": "Li 66%, N 25%"}, {"frequency_cm-1": 465, "symmetry": "Au (∥ c)", "relative_intensity": 0, "raman_active": false, "kinetic_energy": "Li 78%"}, {"frequency_cm-1": 474, "symmetry": "Ag", "relative_intensity": null, "raman_active": true, "kinetic_energy": "Li 54%, N 46%"}, {"frequency_cm-1": 483, "symmetry": "Eg", "relative_intensity": null, "raman_active": true, "kinetic_energy": "Li 93%"}, {"frequency_cm-1": 486, "symmetry": "Au (∥ c)", "relative_intensity": 31, "raman_active": false, "kinetic_energy": "Li 68%, N 30%"}, {"frequency_cm-1": 499, "symmetry": "Ag", "relative_intensity": null, "raman_active": true, "kinetic_energy": "Li 93%"}, {"frequency_cm-1": 510, "symmetry": "Eu (⊥ c)", "relative_intensity": 49, "raman_active": false, "kinetic_energy": "Li 74%, N 25%"}, {"frequency_cm-1": 520, "symmetry": "Ag", "relative_intensity": null, "raman_active": true, "kinetic_energy": "Li 98%"}, {"frequency_cm-1": 526, "symmetry": "Eg", "relative_intensity": null, "raman_active": true, "kinetic_energy": "Li 72%, N 25%"}, {"frequency_cm-1": 535, "symmetry": "Au (∥ c)", "relative_intensity": 17, "raman_active": false, "kinetic_energy": "Li 86%"}, {"frequency_cm-1": 557, "symmetry": "Eu (⊥ c)", "relative_intensity": 15, "raman_active": false, "kinetic_energy": "Li 97%"}, {"frequency_cm-1": 560, "symmetry": "Ag", "relative_intensity": null, "raman_active": true, "kinetic_energy": "Li 92%"}, {"frequency_cm-1": 583, "symmetry": "Eu (⊥ c)", "relative_intensity": 9, "raman_active": false, "kinetic_energy": "Li 91%"}, {"frequency_cm-1": 583, "symmetry": "Eg", "relative_intensity": null, "raman_active": true, "kinetic_energy": "Li 92%"}, {"frequency_cm-1": 592, "symmetry": "Au (∥ c)", "relative_intensity": 3, "raman_active": false, "kinetic_energy": "Li 92%"}, {"frequency_cm-1": 593, "symmetry": "Eg", "relative_intensity": null, "raman_active": true, "kinetic_energy": "Li 91%"}, {"frequency_cm-1": 618, "symmetry": "Au (∥ c)", "relative_intensity": 2, "raman_active": false, "kinetic_energy": "Li 90%"}, {"frequency_cm-1": 634, "symmetry": "Ag", "relative_intensity": null, "raman_active": true, "kinetic_energy": "Li 98%"}, {"frequency_cm-1": 688, "symmetry": "Eg", "relative_intensity": null, "raman_active": true, "kinetic_energy": "N 87%", "motion": "stretches Ta–N antisymmetrically"}, {"frequency_cm-1": 700, "symmetry": "Eu (⊥ c)", "relative_intensity": 100, "raman_active": false, "kinetic_energy": "N 87%", "motion": "stretches Ta–N antisymmetrically"}, {"frequency_cm-1": 719, "symmetry": "Ag", "relative_intensity": null, "raman_active": true, "kinetic_energy": "N 87%", "motion": "stretches Ta–N antisymmetrically"}, {"frequency_cm-1": 733, "symmetry": "Au (∥ c)", "relative_intensity": 34, "raman_active": false, "kinetic_energy": "N 84%", "motion": "stretches Ta–N antisymmetrically"}, {"frequency_cm-1": 825, "symmetry": "Ag", "relative_intensity": null, "raman_active": true, "kinetic_energy": "N 99%", "motion": "stretches Ta–N symmetrically"}, {"frequency_cm-1": 837, "symmetry": "Au (∥ c)", "relative_intensity": 0, "raman_active": false, "kinetic_energy": "N 93%", "motion": "stretches Ta–N symmetrically"}]}, "structure": {"cell": {"a": 5.939, "c": 25.298}, "sites": [["Li", "6c", 0, 0, 0.0775], ["Li", "6c", 0, 0, 0.4174], ["Li", "18f", 0.0076, 0.3676, 0.3097], ["Li", "18f", 0.0239, 0.3898, 0.8085], ["Ta", "6c", 0, 0, 0.2494], ["O", "3a", 0, 0, 0], ["N", "6c", 0, 0, 0.3265], ["N", "18f", 0.0011, 0.3119, 0.2246]], "relaxed_in": "r²SCAN", "starting_structure": "a calculated one from the Materials Project"}, "ground_state": {"method": "r²SCAN", "program": "dft", "energy_above_hull_meV_per_atom": 0, "magnetic_order": "none"}, "notes_on_the_results": {"notes": ["The Born charges, as means over directions and each element's atoms, are 0.92 for Li, 2.72 for Ta, −1.95 for O and −2.27 for N. A line's dipole needn't follow from the mean Born charges, since their principal values run from 0.59 to 1.21 for Li and from −3.52 to −1.57 for N."]}, "run_times": {"this_property": ["r²SCAN DFPT Γ-point phonons, permittivity and Born charges with their ground state (27 atoms, 49 k-points, further k-points of its own for the field's response): 29 s on 16 vCPUs (AMD EPYC)."]}}